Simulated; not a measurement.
{"formula": "Sr3AlHO4", "space_group": "I4/mcm", "property": "effective masses", "method": {"name": "r²SCAN without spin–orbit coupling or phonons, as the bare bands' conductivity masses, averaged over each edge's carriers at 300 K", "program": "The DFT code and BoltzTraP2 26.3.1", "known_error": "In our tests against HSE06 with spin–orbit coupling, r²SCAN's mean masses were 8% off for the electrons of 12 semiconductors and 13% off for the holes of nine, which were mostly too light."}, "notes": ["A carrier's mass is the harmonic mean over directions.", "The distance to the next band is the least at one k-point, among the states within 0.1 eV of the edge.", "Coordinates of k are in the reciprocal axes of the conventional cell.", "The remaining notes are on the crystal's structure and ground state.", "The gap in r²SCAN is typically 20 to 30% too narrow, by our tests."], "caution": "Some of these results are doubtful; see the notes after them.", "values": {"electron_mass_mₑ": 0.9, "electron_masses_by_direction_mₑ": {"in the ab plane": 1.3, "along c": 0.55}, "electron_density_of_states_mass_mₑ": 1.9, "effective_density_of_conduction_states_at_300_K_per_cm3": 6.4e+19, "conduction_bottom_at": "zone-boundary point k = (0.5, 0.5, 0)", "distance_to_the_next_conduction_band_eV": 0.04, "hole_mass_mₑ": 2.4, "hole_masses_by_direction_mₑ": {"in the ab plane": 2.6, "along c": 2.1}, "hole_density_of_states_mass_mₑ": 4.9, "effective_density_of_valence_states_at_300_K_per_cm3": 2.8e+20, "valence_top_at": "zone-boundary point k = (0.5, 0.5, 0)", "distance_to_the_next_valence_band_eV": 0.0}, "structure": {"cell": {"a": 6.735, "c": 11.178}, "sites": [["Sr", "4a", 0, 0, 0.25], ["Sr", "8h", 0.1681, 0.6681, 0], ["Al", "4b", 0, 0.5, 0.25], ["O", "16l", 0.1428, 0.6428, 0.3518], ["H", "4c", 0, 0, 0]], "relaxed_in": "r²SCAN", "starting_structure": "a calculated one from the Open Quantum Materials Database"}, "ground_state": {"method": "r²SCAN", "program": "dft", "energy_above_hull_meV_per_atom": 0, "magnetic_order": "none"}, "notes_on_the_results": {"notes": ["HSE06 puts the valence top at Γ, so the holes' masses may differ from these."]}, "run_times": {"this_property": ["r²SCAN single point with band energies, 2 runs (18 atoms, 32 k-points): 12 s (bands at 27 k-points) and 15 s (bands at 40 k-points) on 4 vCPUs (AMD EPYC).", "r²SCAN single point with band energies, 4 runs (18 atoms, 32 k-points): from 14 s (bands at 154 k-points) to 24 s (bands at 320 k-points) on 16 vCPUs (AMD EPYC), summing to 74 s.", "BoltzTraP2, band interpolation and Boltzmann transport (18 atoms, 5 bands, 441 irreducible k-points): 16 s on 4 vCPUs (AMD EPYC).", "Together these used 23 vCPU-minutes."]}}